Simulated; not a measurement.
{"formula": "CuInTe2", "space_group": "I-42d", "property": "core-level binding energy in X-ray photoemission", "of": {"line": "Te 3d5/2"}, "method": {"name": "HSE06 without the valence electrons' spin–orbit coupling, with a core electron taken out of one atom in a supercell of 64 atoms, and the valence electrons relaxed (ΔSCF)", "program": "dft", "known_error": "In our tests without moments, this calculation in HSE06 put 15 measured lines of elements past Ti too low by 0.4 to 2.8 eV, so only differences between one element's crystals should be set against measurements."}, "notes": ["The hole leaves the supercell charged. The DFT code adds 0.14 eV for its periodic images, with the electrons' permittivity of 11.4 to 11.9 that it gives in r²SCAN.", "Counted from the valence band's top, an energy tells as much of that top as of the atom's charge, and a spectrum that is counted from the Fermi level would lie higher.", "If the valence band's top is mainly of the p states of Te, spin–orbit coupling would raise it, and the energy with it, by tenths of an eV.", "The energies are the calculation's own, with no measured line to set their scale. In the supercell, the DFT code's search for a lower state of the electrons was off. Satellites, vibrations and surfaces are left out.", "The remaining notes are on the crystal's structure and ground state.", "The ground state's two gaps alone don't show whether spin–orbit coupling has inverted the bands.", "r²SCAN+rVV10 puts Cu's and Ag's filled d levels too high, so such a compound's gap is typically 0.6 to 1.1 eV too narrow, and can close.", "With spin–orbit coupling a gap in r²SCAN+rVV10 is usually too narrow, unless the bands are inverted, so it needn't be nearer the real one than the gap without."], "values": {"binding_energy_from_the_valence_band_top_eV": 569.6, "counted_from": "the valence band's top"}, "structure": {"cell": {"a": 6.197, "c": 12.416}, "sites": [["Cu", "4a", 0, 0, 0], ["In", "4b", 0, 0, 0.5], ["Te", "8d", 0.2157, 0.25, 0.125]], "relaxed_in": "r²SCAN+rVV10", "starting_structure": "a measured one from the Crystallography Open Database"}, "ground_state": {"method": "r²SCAN+rVV10", "program": "dft", "energy_above_hull_meV_per_atom": 0, "magnetic_order": "none"}, "notes_on_the_results": {"notes": ["The same calculation in plain r²SCAN gives 572.66 eV. Part of that difference is the core's own, and alike in all of the element's crystals."]}, "run_times": {"this_property": ["HSE06 single point (8 atoms, 72 k-points): 39 s on 16 vCPUs (AMD EPYC).", "r²SCAN DFPT permittivity and Born charges with their ground state (8 atoms, 147 k-points, 147-point k-mesh for the density and further k-points of its own for the field's response): 98 s on 16 vCPUs (AMD EPYC).", "pydefect, image-charge correction: 2 s on 4 vCPUs (AMD EPYC).", "HSE06 ΔSCF core-level binding energy from a ground state and a spin-polarised core-hole run (64 atoms, 9 k-points): 3.1 h on 32 vCPUs (Intel Xeon).", "r²SCAN+rVV10 single point (8 atoms, 72 k-points): 9 s on 4 vCPUs (AMD EPYC).", "r²SCAN single point (8 atoms, 72 k-points): 7 s on 4 vCPUs (AMD EPYC).", "r²SCAN ΔSCF core-level binding energy from a ground state and a spin-polarised core-hole run (64 atoms, 9 k-points): 5.5 min on 16 vCPUs (AMD EPYC).", "Together these used 101 vCPU-hours."]}}